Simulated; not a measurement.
{"step": "SiCl4* → SiCl3* + Cl*", "covered_by": "Co*, 24 in the cell, or 20.5 a nm²", "face": "CoSi(100)", "about": "Part of a network of reactions for the thermal atomic layer deposition of CoSi on itself. The slab was cut from the crystal at rev-vdW-DF2's lattice (a = 4.419 Å), and is 7.5 Å thick, with its lowest 50% of atoms held and Co and Si outermost. In rev-vdW-DF2 it had the lowest surface energy, by only 1 to 3%, of 29 endings of 6 low-index faces that aren't polar, each in its smallest cell, at chemical potentials midway between those of the film's equilibria with its two neighbouring solids. In rev-vdW-DF2's tests of this slab with Cl, CO and an adatom, a finer k-mesh than the energies' moved an energy of adsorption by up to 0.008 eV (0.5%), a wider cell (where the site was the same) by 0.005 eV (0.3%), and more held layers by 0.01 eV (0.7%), where the percentages are of those energies' mean size. The clean slab has no moment in rev-vdW-DF2, but r²SCAN+rVV10 has a magnetic state that is 20 meV an atom lower, which isn't used.", "method": "Plane-wave PAW DFT in our DFT code. rev-vdW-DF2 made the structures and vibrations, from starts that learned potentials proposed, and r²SCAN+rVV10, optB88-vdW and RPBE are single points on those structures. optB88-vdW is close kin to rev-vdW-DF2, so their agreement shows little. RPBE has no dispersion, so it binds large fragments too weakly, to the slab and to each other. A star marks what is adsorbed. Energies are electronic, with no zero-point energy unless they say so. PET-MAD ran with D3 dispersion. The slab is Co48Si48, with its lowest 48 atoms held, in a cell of 1.17 nm² by 27.5 Å, with a dipole correction. Its k-mesh is 2×2 shifted for structures and 3×3 for energies, which are extrapolated from a Gaussian smearing of 0.2 eV. Each energy had a search for lower electronic states. rev-vdW-DF2's also tested for a magnet, and the other methods have spin only where it found one. In a bond or a structure the slab's atoms are marked (s) and the layer's (l), and z is from the slab's highest atom under the layer alone. Atoms count as bonded within 1.22 times the sum of their covalent radii plus 0.1 Å, and hollows of different stacking aren't told apart. Wavenumbers are with the slab held still, so by the reduced mass the stretch of a bond to one of its atoms is too low, by up to about half where that atom is much the lighter. The layer is held still too, so the stretch of a heavy atom's bond to one of its light atoms can be several times too low. The layer serves as the surface. Its atoms stay near their places in the lowest arrangement found in which all touch the slab, and none of the slab's moves by over about 1.8 Å. Each energy is taken against that layer alone. Whatever the equation names is added to the whole layer. Whether such a layer would form, or last at a process's temperature, isn't tested here. Each reactant and product is at its lowest found, in a cell of its own with the whole layer. But SiCl4* was sought by landing the free molecule, so a lower form may lie behind a barrier. A path may pass through such a form, and the values still count from the given one.", "the_layer_alone_in_rev-vdW-DF2": {"copies_by_their_bonds": {"Co to 1 Co and 1 Si": 12, "Co to 2 Co and 3 Si": 6, "Co to 3 Co and 2 Si": 6}, "contacts_of_bonding_length_between_copies": {"Co–Co": 72}}, "search": "The learned potential PET-MAD began 18 scans and 40 guesses with the bonds half made, and refined the lowest. DFT tried 1 of its lowest paths, and a lower one may exist. Moves between sites are taken to be faster than the step.", "known_errors": ["Against 15 barriers of small molecules on Ru, Rh, Ir and NiAl, derived from measurements (three are those of functionals that match molecular beams, one of them RPBE), the mean absolute error was 0.41 eV (46% of the mean size) in rev-vdW-DF2, 0.50 (55%) in r²SCAN+rVV10, 0.35 (39%) in optB88-vdW and 0.16 (18%) in RPBE. On average rev-vdW-DF2 put the 7 from the gas 0.56 eV (77%) too low, the 5 splittings on the surface 0.29 eV (31%) too low and the 3 recombinations 0.28 eV (22%) too high. In rev-vdW-DF2, 29 differences between them of over 0.2 eV (0.87 on average) were 58% off, and 86% had the right sign. So rev-vdW-DF2 missed our pass mark (0.2 eV and 25%, with differences under 50% off and 85% right in sign). RPBE met it. Trends between faces are barely tested. No measured case had a halogen, a precursor or a large ligand, or was on Mo or a silicide.", "That check is of clean faces. Among spectators only two values were checked, water's binding among O on Ru and CO's barrier to burning among O on Rh (with 0.44 of a layer, against the measured 0.5), and the mean absolute error was 0.18 eV (20% of the mean size) in rev-vdW-DF2, 0.33 (37%) in r²SCAN+rVV10, 0.18 (21%) in optB88-vdW and 0.27 (30%) in RPBE. These are too few for a pass.", "A lower arrangement may exist. A fragment that is no step's reactant has seldom had such a start.", "Of 161 random states and tops on covered faces, a search twice as long from another seed found one lower by over 0.1 eV for 29 (18%), by 1.12 eV at most, and only a higher one for 25. It found one for 1 of the 2 that had none.", "In 14 random cases with no spin in the narrower cells, VASP's r²SCAN+rVV10 gave the saddles' heights over their two ends within 0.008 eV of this program's on average (1.0% of their mean size), and 0.04 eV at worst."], "outcome": "The top is a saddle that was converged on DFT's forces, with a negative curvature along its mode. DFT relaxations from its two sides gave the structures before and after it. Those could stop at 0.05 eV/Å, so either may be a shelf and no true minimum.", "top_above_the_reactants_eV": {"covered": {"rev-vdW-DF2": 0.28, "optB88-vdW": 0.32, "RPBE": 0.57}, "clean": {"rev-vdW-DF2": 0.52, "r²SCAN+rVV10": 0.64, "optB88-vdW": 0.57, "RPBE": 0.82}}, "top_above_the_free_molecule_eV": {"covered": {"rev-vdW-DF2": -0.33, "optB88-vdW": -0.37, "RPBE": 1.02, "signs": "differ, but only by RPBE's"}, "clean": {"rev-vdW-DF2": -0.11, "r²SCAN+rVV10": -0.1, "optB88-vdW": -0.15, "RPBE": 1.08}}, "rise_of_the_top_from_the_clean_face_eV": {"rev-vdW-DF2": -0.23, "optB88-vdW": -0.23, "RPBE": -0.05, "range": "0.18 eV, 106% of their mean size (0.00 eV without RPBE)", "signs": "agree"}, "rates": {"about": "By transition-state theory, at kT/h over the highest in free energy of the top and the two sides, with no tunnelling, diffusion or count of equivalent paths. Where two fragments meet, a constant is per site, and is to be multiplied by both coverages. The adsorbate's atoms vibrate harmonically on a rigid slab, with imaginary modes and those under 50 cm⁻¹ raised to that, which understates the entropy of what is loosely bound. They leave out the layer's own vibrations and the entropy of its arrangements. The products apart have no energy here, so no rise to them is counted.", "°C": [200, 300, 400], "forward": {"rev-vdW-DF2_zero_point_change_to_the_top_eV": -0.02, "rev-vdW-DF2_prefactor_over_the_top_at_300_°C_per_s": "2.4e+12", "log10_rate_constant_per_s": {"rev-vdW-DF2": [9.6, 10.1, 10.4], "r²SCAN+rVV10": [9.9, 10.4, 10.7], "optB88-vdW": [9.2, 9.7, 10.2], "RPBE": [6.5, 7.5, 8.3], "range": [3.4, 2.9, 2.4], "range_without_RPBE": [0.7, 0.7, 0.5]}}, "from_the_gas": {"about": "Of an ideal gas that is trapped at every collision, and then either leaves or takes this step, on 15 sites a nm².", "collisions_per_site_and_s_at_10_Pa": [6200.0, 5600.0, 5200.0], "log10_chance_per_collision": {"rev-vdW-DF2": [-0.5, -0.8, -1.1], "r²SCAN+rVV10": [0.0, 0.0, 0.0], "optB88-vdW": [-0.2, -0.5, -0.8], "RPBE": [-14.7, -12.7, -11.2], "range": [14.7, 12.7, 11.2], "range_without_RPBE": [0.5, 0.8, 1.1]}}}, "in_rev-vdW-DF2": {"apart": {"SiCl4*": "Cl to 1 Co (×2)", "Cl*": "Cl to 2 Co"}, "along_the_path": {"before": {"eV_against_the_top_on_the_structures_mesh": -0.24, "parting_Si2–Cl3_Å": 2.03, "bonded": "Cl to 1 Co (×2)"}, "top": {"eV_against_the_top_on_the_structures_mesh": 0.0, "parting_Si2–Cl3_Å": 2.12, "bonded": "Cl to 1 Co (×3)"}, "after": {"eV_against_the_top_on_the_structures_mesh": -3.42, "parting_Si2–Cl3_Å": 3.44, "bonded": "Si to 4 Co; Cl to 2 Co (×2); Cl to 3 Co"}}, "at_the_top": {"bonds_to_the_slab_Å": {"Cl3–Co(l)": [2.35], "Cl4–Co(l)": [2.36], "Cl5–Co(l)": [2.39]}, "own_bonds_Å": {"Cl1–Si2": 2.06, "Si2–Cl3": 2.12, "Si2–Cl4": 2.1, "Si2–Cl5": 2.08}, "bader_charge_e": -0.18, "bader_charges_e": {"Cl1": -0.71, "Si2": 2.62, "Cl3": -0.69, "Cl4": -0.69, "Cl5": -0.71}, "work_function_eV": {"the_layer_alone": 5.01, "with_it": 4.59}, "moment_of_the_cell_μB": {"the_layer_alone": 41.32, "with_it": 40.0}, "wavenumbers_cm-1": "118i 31 41 48 73 79 122 136 151 201 205 281 484 500 514", "structure_Å": "Cl1 0.00 0.00 6.94; Si2 0.03 0.13 4.89; Cl3 -0.68 -1.80 4.40; Cl4 2.06 0.52 4.54; Cl5 -1.25 1.74 4.52; Co(l) -1.19 -2.42 2.19; Co(l) 1.95 0.61 2.18; Co(l) -0.48 1.51 2.27"}}, "notes": ["SiCl4* is taken as it lands from the gas, with no full bond from its Si to the slab. A form with one may be much lower, and may be the one in which it lands on another face.", "Past the top further bonds part, to give SiCl* + 3 Cl*, so the path doesn't end at the equation's products.", "In RPBE the reactant lies above the free molecule at this structure, so barriers and rates from that state mean little there."], "doubts": ["Some of these results are doubtful; see the notes after them."], "notes_on_the_results": {"doubts": ["SiCl4* has a moment, but r²SCAN+rVV10 would make the whole slab a magnet. So that method ran without spin, and its energy includes rev-vdW-DF2's change with spin, of -4.69 eV.", "Cl* has a moment, but r²SCAN+rVV10 would make the whole slab a magnet. So that method ran without spin, and its energy includes rev-vdW-DF2's change with spin, of -4.84 eV.", "The top has a moment, but r²SCAN+rVV10 would make the whole slab a magnet. So that method ran without spin, and its energy includes rev-vdW-DF2's change with spin, of -4.44 eV.", "The layer alone has a moment, but r²SCAN+rVV10 would make the whole slab a magnet. So that method ran without spin, and its energy includes rev-vdW-DF2's change with spin, of -4.89 eV."]}, "run_times": ["a search for a fragment's layers with the learned potential PET-MAD (124 atoms): 4,373 s on 16 vCPUs (AMD EPYC).", "anneals by molecular dynamics, and relaxations with a learned potential, and not DFT (120 atoms): 119 s on one shared H100.", "relaxations with a learned potential, and not DFT (120 atoms): 2 s on one shared H100.", "rev-vdW-DF2 relaxation of a slab in our DFT code, 5 runs (120 atoms): 285 to 489 s each on 16 vCPUs (AMD EPYC, Intel Xeon).", "rev-vdW-DF2 single point on a slab in our DFT code, with a search for lower electronic states, 3 runs (120 to 125 atoms): 227 to 279 s each on 32 vCPUs (AMD EPYC).", "a search for a fragment's poses with the learned potential PET-MAD (125 atoms): 1,087 s on 16 vCPUs (AMD EPYC).", "a search for a step's saddles with the learned potential PET-MAD (125 atoms): 3,188 s on 16 vCPUs (Intel Xeon).", "rev-vdW-DF2 search for a saddle and its ends in our DFT code, with the learned potential PET-MAD choosing the steps (125 atoms): 8,009 s on 16 vCPUs (Intel Xeon).", "r²SCAN+rVV10 single point on a slab in our DFT code, with a search for lower electronic states, 2 runs (120 to 125 atoms): 289 to 732 s each on 16 vCPUs (AMD EPYC, Intel Xeon).", "rev-vdW-DF2 single point on a slab in our DFT code, with a search for lower electronic states, 3 runs (120 to 125 atoms): 62 to 682 s each on 16 vCPUs (AMD EPYC, Intel Xeon).", "optB88-vdW single point on a slab in our DFT code, with a search for lower electronic states, 2 runs (120 to 125 atoms): 281 to 548 s each on 32 vCPUs (AMD EPYC, Intel Xeon).", "RPBE single point on a slab in our DFT code, with a search for lower electronic states, 2 runs (120 to 125 atoms): 314 to 338 s each on 32 vCPUs (AMD EPYC).", "rev-vdW-DF2 force constants of an adsorbate by finite differences in our DFT code (125 atoms): 1,660 s on 16 vCPUs (Intel Xeon)."]}